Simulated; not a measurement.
{"formula": "CuNi2S3", "space_group": "Fdd2", "property": "Bader charges", "method": {"name": "r²SCAN, with Bader's analysis of the density", "program": "our DFT code", "known_error": "In our tests on over 100 crystals, our DFT code's and VASP's mean charges of an element differed by 0.01 e in the median, and by about 0.3 e at most, in perchlorates, where our DFT code's match a calculation with all the electrons."}, "notes": ["A Bader charge is not an oxidation state: in a salt it's usually smaller, and in an alloy it also counts how the atoms share the space.", "Our own script averages the atoms' charges, and gives any maximum of the density on a bond between two like atoms of a non-metal or metalloid to those atoms.", "Electrons between the atoms, as in an electride, count as an atom's unless the density has a maximum there.", "The remaining notes are on the crystal's structure and ground state.", "Without a U, r²SCAN can turn an insulating sulfide or selenide with moments into a metal, as r²SCAN did GaV₄S₈ in our tests, though most such metals had no gap in HSE06 either.", "r²SCAN can give a metal moments that are too large, or that the real one lacks, and can choose the wrong order."], "values": {"mean_charges_e": {"Cu": 0.62, "Ni": 0.68, "S": -0.66}, "mean_basin_volumes_Å3": {"Cu": 12.7, "Ni": 12.0, "S": 21.0}}, "structure": {"cell": {"a": 7.291, "b": 21.389, "c": 10.209}, "sites": [["Cu", "16b", -0.002, 0.1664, 0], ["Ni", "8a", 0, 0, 0.4933], ["Ni", "8a", 0, 0, 0.9953], ["Ni", "16b", 0.003, 0.3362, 0.0013], ["S", "16b", 0.0012, 0.2531, 0.1268], ["S", "16b", 0.0041, 0.0804, 0.6244], ["S", "16b", 0.0088, 0.4197, 0.6266]], "relaxed_in": "r²SCAN", "starting_structure": "a calculated one from the Alexandria database"}, "ground_state": {"method": "r²SCAN", "program": "our DFT code", "energy_above_hull_meV_per_atom": 43, "magnetic_order": "ferrimagnetic"}, "run_times": {"this_property": ["Our DFT code, r²SCAN single point with Bader charges (24 atoms, 256 k-points, spin-polarised): 2.0 min on 16 vCPUs (AMD EPYC)."]}}